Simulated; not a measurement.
{"formula": "PuICl2", "space_group": "Cmcm", "property": "refractive index and optical absorption", "method": {"name": "r²SCAN+rVV10 by independent particles, moved to HSE06's gap, without excitons, local fields, phonons or spin–orbit coupling", "program": "dft", "known_error": "We have no test on magnets, and in our tests on 54 other crystals with direct gaps over 1.2 eV, it missed the refractive index measured below the gap by 3% on average."}, "notes": ["Spin–orbit coupling, which is left out, splits a partly filled f shell, and may change the gap and this spectrum markedly.", "The onsets share the error of HSE06's gap. We have no test on such magnets, and in our tests on four magnetic dioxides of actinides HSE06 missed the measured gap by 0.3 eV on average.", "Coordinates of k are in the reciprocal axes of the conventional cell.", "The remaining notes are on the crystal's structure and ground state.", "A partly filled 5f shell has several states in r²SCAN, and a calculation can end in one that is up to 0.1 eV per atom above the lowest, with another gap and another ranking of the magnetic orders.", "r²SCAN puts the filled 5f levels of plutonium too high and the empty ones too low, so the real gap may be much wider than r²SCAN's, as it was by 1.5 to 2 eV in our tests of three dioxides.", "The ground state's two gaps alone don't show whether spin–orbit coupling has inverted the bands.", "With spin–orbit coupling a gap in r²SCAN+rVV10 is usually too narrow, unless the bands are inverted, so it needn't be nearer the real one than the gap without.", "r²SCAN+rVV10 can choose the wrong magnetic order, or give one to a crystal that really has none."], "caution": "Some of these results are doubtful; see the notes after them.", "structure": {"cell": {"a": 4.417, "b": 11.535, "c": 8.54}, "sites": [["Pu", "4c", 0, 0.2622, 0.25], ["I", "4c", 0, 0.5509, 0.25], ["Cl", "8f", 0, 0.16, 0.5626]], "relaxed_in": "r²SCAN+rVV10", "starting_structure": "a calculated one from the Alexandria database"}, "values": {"refractive_index_at_long_wavelengths": 2.16, "electronic_permittivity": 4.67, "refractive_index_at_589_nm": 2.29, "refractive_index_at_589_nm_by_polarisation": {"along a": 2.31, "along b": 2.4, "along c": 2.15}, "birefringence_at_long_wavelengths": 0.156, "birefringence_at_589_nm": 0.246, "abbe_number": null, "onset_of_direct_absorption_at_1_per_μm_eV": 2.43, "onset_above_band_gap_eV": 0.0, "onset_of_direct_absorption_at_10_per_μm_eV": 2.77, "direct_absorption_at_589_nm_per_μm": 0, "efficiency_of_an_ideal_solar_cell_0.5_μm_thick_by_direct_absorption_percent": 13.7}, "ground_state": {"method": "r²SCAN+rVV10", "program": "dft", "energy_above_hull_meV_per_atom": 12, "magnetic_order": "ferromagnetic"}, "notes_on_the_results": {"notes": ["Every transition is moved up by 1.72 eV, which makes the least direct gap 2.43 eV, as in HSE06. That is also its band gap.", "The transition across r²SCAN+rVV10's least direct gap, at a point near k = (0, 0.67, 0), is forbidden or nearly so: its Kane energy 2|p|²/m is under 0.01 eV. The first transition at that point whose mean Kane energy is 1 eV or more lies 2.90 eV higher.", "Some polarisation reaches 1 per μm at 2.43 eV, and at 2.58 eV all of them do, a spread of 0.15 eV. By axis, it is first reached at 2.44 eV along a, 2.43 eV along b and 2.58 eV along c.", "Up to 9 eV, the mean ε₂, smoothed by 0.1 eV, has peaks of 1.4 at 2.8 eV, 0.90 at 4.0 eV and 6.6 at 8.3 eV.", "The mean index rises by 0.1525 from 656 to 486 nm, for an Abbe number of 8.5, which doesn't count, since the crystal absorbs at or near those wavelengths.", "Sunlight (AM1.5G) offers 7.1 mA/cm² above the band gap of 2.43 eV, of which a film 500 nm thick on a mirror, with no reflection at its front, absorbs 7.0. With only the radiative loss of a perfect absorber with that gap, a film's efficiency would be 13.7%. That is as uncertain as the absorption near the edge.", "The shift exceeds the gap that it corrects, so the strength of the absorption near the edge is uncertain. Where that absorption is strong, the index is uncertain too, even at long wavelengths. In a magnet one shift for all transitions is crude, and those within an ion's own shell, which colour many such crystals, are missing. With Pu, spin–orbit coupling could lower the edge by anything from almost nothing to about 1.2 eV, and no value from this spectrum is corrected for that. If p, d or f levels of Pu and I form a band edge, spin–orbit coupling mixes them, which can brighten a weak or forbidden transition, though not one that parity forbids, and can shrink the spread between polarisations. r²SCAN+rVV10 misplaces the f levels of Pu, so the transitions from or to them are unreliable.", "The remaining notes are on the crystal's structure and ground state.", "The crystal's relaxation moved far from the starting structure.", "The crystal's strongest bonds, judged by their lengths, formed layers before its relaxation, and now form a three-dimensional network.", "The ground state's moments on plutonium are the spins alone, without the orbital moments that spin–orbit coupling brings. The real moments on plutonium, and their order, may be quite different, or they may vanish."]}, "run_times": {"this_property": ["HSE06 single point with band energies, 2 runs (8 atoms, 45 k-points, bands at 6 k-points, spin-polarised): 3.8 to 4.2 min each on 16 vCPUs (Intel Xeon).", "PBEsol+U single point, 2 runs (8 atoms, 12 k-points, spin-polarised): 8 to 15 s each on 4 vCPUs (Intel Xeon).", "PBEsol+U search for the lowest filling of the orbitals (8 atoms, 12 k-points, spin-polarised, light settings): 35 s on 4 vCPUs (Intel Xeon).", "r²SCAN+rVV10 single point with independent-particle optics, 2 runs (8 atoms, 240 k-points, spin-polarised): 50 s (1 k-point for the optics, 37 empty bands) and 4.4 min (64 empty bands, k·p interpolation between the k-points) on 16 vCPUs (Intel Xeon).", "Together these used 3.6 vCPU-hours."]}}